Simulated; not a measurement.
{"formula": "Cu2CdSiSeS3", "space_group": "Cm", "property": "point defect", "of": {"defect": "Pr on Cd's site"}, "method": {"name": "HSE06 supercell at one k-point, with the atoms held where r²SCAN left them after a search in PBEsol, and corrected for its size, with the 4f electrons of Pr held in the core, as many as Pr³⁺ has", "program": "VASP 6.6.1, with our DFT code for the band gap and the permittivities, and pydefect 0.10.1 for the correction", "known_error": "This sort of defect wasn't checked systematically, but donors' levels deeper than 0.1 eV were 0.3 eV from measured ones on average, and anion vacancies' 0.5 eV; any level at which the 4f shell of Pr gains or loses an electron is missing, and so is any charge that needs one."}, "notes": ["Charges from +1 to −1 were calculated, in a supercell of 48 atoms whose images lie 10.1 Å apart. There, at one mean-value k-point, away from Γ, VASP relaxed nine defect structures with PBEsol, and then, with r²SCAN, the best at each charge that the defect held. A relaxation stops, often at its first step in the second functional, once it is predicted to gain under 4 meV more in the first or 8 meV in the second, and that gain is counted. One that runs out of steps may have up to 50 meV left. The size correction (after Kumagai and Oba) uses a static permittivity of 9.2 to 10.3 by axis.", "The 4f electrons of Pr are held in the core, so any band edge, level or trapping that they would bring is left out.", "Only the nearest neighbours are listed, so longer bonds may be left out.", "A shallow level's depth isn't the hybrid's own, since the model takes its mass and permittivity from the study in r²SCAN.", "The remaining notes are on the crystal's structure and ground state.", "r²SCAN puts Cu's and Ag's filled d levels too high, so such a compound's gap is typically 0.6 to 1.1 eV too narrow, and can close."], "values": {"host_band_gap_eV": 2.09, "stable_charges": [1, 0], "transition_levels": [{"charges": "+1/0", "above_valence_band_eV": 2.06, "below_conduction_band_eV": 0.03, "kind": "shallow donor"}]}, "structure": {"cell": {"a": 7.823, "b": 7.805, "c": 6.473, "beta": 126.49}, "sites": [["Cu", "4b", 0, 0.2357, 0], ["Cd", "2a", 0.4908, 0, 0.4784], ["Si", "2a", 0.9813, 0, 0.4806], ["Se", "2a", 0.3443, 0, 0.7537], ["S", "2a", 0.8945, 0, 0.7394], ["S", "4b", 0.3595, 0.2823, 0.2265]], "relaxed_in": "r²SCAN", "starting_structure": "a calculated one from the Open Quantum Materials Database"}, "ground_state": {"method": "r²SCAN", "program": "our DFT code", "energy_above_hull_meV_per_atom": 14, "magnetic_order": "none"}, "notes_on_the_results": {"notes": ["VASP then ran HSE06 on three of the defect's structures and on the perfect cell, with the atoms held. Those are the states that were stable in r²SCAN or might become so, and the hybrid hasn't tested any other charge. The valence-band top is the perfect cell's highest level, moved by r²SCAN's step from its k-point to the true top, and the gap of 2.1 eV is HSE06's by our DFT code.", "As the Fermi level rises through the gap, the defect's charge goes from +1 to 0. (+1/0) is shallow: no deeper state of its electron was found, and a hydrogen-like model with a calculated band mass of 0.21 free-electron masses binds it by roughly 0.029 eV. No negative state was found to be stable in the gap (though the crossing (+1/−1) lies only 0.15 eV inside the conduction band).", "Counting from the valence-band top, the study from r²SCAN's energies, in the same gap, has (+1/0) shallow, about 0.029 eV from the conduction-band bottom by a hydrogen-like model.", "At a charge of +1, it has 3 S at 2.72 to 2.76 Å, 2 Se at 2.96 to 3.38 Å and 2 Cu at 3.26 Å, where Cd had 3 S at 2.56 Å and 1 Se at 2.63 Å, and lies 0.7 Å off the site."]}, "run_times": {"this_property": ["Our DFT code, r²SCAN single point (8 atoms, 60 k-points): 7 s on 4 vCPUs (AMD EPYC 9R45).", "Our DFT code, HSE06 single point with band energies (8 atoms, 100 k-points, bands at 3 k-points): 95 s on 16 vCPUs (AMD EPYC).", "Our DFT code, r²SCAN single point with band energies (8 atoms, 128 k-points, bands at 4 k-points): 14 s on 4 vCPUs (AMD EPYC).", "Our DFT code, r²SCAN DFPT Γ-point phonons, permittivity and Born charges with their ground state (8 atoms, 128 k-points, further k-points of its own for the field's response): 3.9 min on 16 vCPUs (Intel Xeon).", "pydefect, finite-size charge corrections, 11 runs: 2 to 3 s each on 4 vCPUs, summing to 32 s.", "Its runs, timed or not, include those on the perfect crystal, and the semilocal search for the defect's structures."]}}